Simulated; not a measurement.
{"material": "C2/c Ta₂O₅(100) on Fm-3m Ir(111)", "what": "A dielectric film's permittivity, and the inverse capacitance of its ideal interface, calculated in r²SCAN+rVV10", "check_against_measurements": "The interface capacitance from this method failed its check against measurements, so it is only an ideal, abrupt interface's and shouldn't be taken for a real device's. On six measured capacitors it did worse than guessing, being about 60 m²/F too low for two of amorphous Al₂O₃, for which sapphire stood in, and from 7 too low to 9 too high for the others. The permittivities were far better than guessing, but also missed the bars that were set beforehand: the static one through a few crystals with soft modes, and the electronic one narrowly.", "cell": {"method": "Both lattices are from r²SCAN+rVV10 in VASP, and the electrode is strained to fit the film. This is the pair's smallest fit, whose faces needn't be those that would grow. The learned potential PET-MAD, with D3's dispersion, relaxed 32 placings and chose the endings and how the two lie. r²SCAN+rVV10 in our DFT code then relaxed the stack to 0.01 eV/Å, within any symmetry that it nearly had, and with the electrode's last 3 Å held where that potential left it. The DFT runs have no spin. It wasn't searched for unstable modes, and nothing tests whether the two would react.", "film": {"bulk_lattice_lengths_A": [12.798, 4.838, 5.511], "atoms": 56, "thickness_between_outer_atoms_A": 23.7, "plane_at_the_interface_before_relaxing": "2 O"}, "electrode": {"bulk_lattice_lengths_A": [3.833, 3.833, 3.833], "atoms": 20, "thickness_between_outer_atoms_A": 8.7, "plane_at_the_interface_before_relaxing": "4 Ir", "strain_in_the_plane": "+3.1% and +1.7%"}, "shortest_distance_across": "2.06 Å, from the electrode's Ir to the film's O"}, "warnings": ["This is the B form of Ta₂O₅, which is made under pressure, and not the form of usual films."], "definitions": "The permittivity is along the film's normal. For a film of thickness t, 1/C per area is t/(ε ε₀) plus this one interface's inverse capacitance, and a capacitor's other interface adds its own. t counts from where the film would begin if all its atoms had the density of its middle, and each Å by which that plane is moved into the film adds 11.29/ε m²/F. A negative value only means that the film acts thinner than t. The added oxide thickness is the same quantity in Å of SiO₂. The electrode's imperfect screening is included. A small part of that, the Fermi level's rise within its bands, was worked out from its levels outside the program. Here t counts from 1.43 Å above the electrode's highest atom. Our DFT code's own output counts t from the input's dielectric_boundary, midway between the two sides, and lacks that small part, so it prints another value.", "with_relaxed_ions": {"method": "r²SCAN+rVV10, on 6×5 k-points with 0.15 eV of Gaussian smearing. A charged sheet over the film draws in 3×10¹² electrons per cm², and the values come from a straight line through the potential's change in the film. The ions relax in its field, at 0 K, with the film free along its normal and in shear but clamped in its plane. Constant forces cancel those that the first relaxation left.", "program": "Our DFT code (PAW, 500 eV)", "known_error": "The permittivity was a median of 4% from measurements at room temperature, on 39 crystals, but four of the five measured above 30 came out 18 to 110% too high. The inverse capacitance failed its check, and in trials on about 40 stacks a thicker film, a tighter relaxation or an electrode's finer k-mesh moved it by up to 0.8 m²/F, but for one that then fell into another structure.", "warnings": ["Some of these results are doubtful; see the notes after them."], "errors_from_the_lines_bend_and_any_leak_alone": {"permittivity": 3.0, "inverse_capacitance_m2_per_F": 0.6}, "static_permittivity": 28.4, "inverse_interface_capacitance_m2_per_F": -2.6, "added_oxide_thickness_A": -0.9, "notes_on_the_results": {"warnings": ["The gate stack's results may be inaccurate because the permittivity varies by 11.3% near the middle of the film. Use a thicker film of one material."]}}, "with_frozen_ions": {"method": "r²SCAN+rVV10, on 6×5 k-points with 0.15 eV of Gaussian smearing. A charged sheet over the film draws in 3×10¹² electrons per cm², and the values come from a straight line through the potential's change in the film. The ions are frozen.", "program": "Our DFT code (PAW, 500 eV)", "known_error": "The permittivity was 5% too high on average, against 36 measured crystals. This inverse capacitance wasn't compared with measurements. A k-mesh twice as fine moved it by up to 0.3 m²/F on ten electrodes. VASP repeated it within 0.5 on five of the six stacks that had a value in both codes.", "errors_from_the_lines_bend_and_any_leak_alone": {"permittivity": 0.04, "inverse_capacitance_m2_per_F": 0.2}, "electronic_permittivity": 5.12, "inverse_interface_capacitance_m2_per_F": -0.9, "added_oxide_thickness_A": -0.3}, "bulk_crystal": {"method": "The dielectric response of the film's bulk crystal in r²SCAN+rVV10, along the film's normal, at 0 K and in a fixed cell", "program": "our DFT code", "known_error": "Against measurements, the electronic value was 5% too high on average (41 crystals). The static one was a median of 5% off (43), but up to 60% too high where a mode is soft, and over three times too high in rutile.", "pressure_at_this_lattice_GPa": 0.1, "static_permittivity": 28.0, "electronic_permittivity": 5.12}, "structure": {"about": "As relaxed above. The first 56 atoms are the film's.", "cell_in_the_plane_A": [[4.838, 0.0], [0.0, 5.511]], "symbols": "O O Ta Ta O O O O O O Ta Ta O O O O Ta Ta O O O O O O Ta Ta O O O O Ta Ta O O O O O O Ta Ta O O O O Ta Ta O O O O O O Ta Ta O O Ir Ir Ir Ir Ir Ir Ir Ir Ir Ir Ir Ir Ir Ir Ir Ir Ir Ir Ir Ir", "positions_A": "2.53 3.42 40.39; 2.23 0.67 40.38; 3.46 1.91 39.58; 1.30 4.67 39.58; 4.66 0.40 39.54; 0.10 3.16 39.54; 1.90 4.76 37.79; 2.86 2.01 37.79; 0.24 1.12 36.44; 4.52 3.88 36.44; 1.18 5.10 36.06; 3.57 2.35 36.06; 2.03 3.31 35.24; 2.73 0.55 35.24; 0.31 5.00 34.13; 4.45 2.25 34.13; 1.15 3.20 33.32; 3.61 0.44 33.32; 2.10 1.67 32.94; 2.65 4.43 32.94; 4.32 0.81 31.59; 0.42 3.57 31.59; 2.65 2.71 30.24; 2.09 -0.05 30.24; 3.60 1.18 29.86; 1.14 3.94 29.86; 4.43 4.89 29.04; 0.30 2.13 29.04; 2.72 1.07 27.93; 2.01 3.83 27.93; 3.55 4.78 27.12; 1.18 2.03 27.12; 4.50 3.25 26.74; 0.22 0.50 26.74; 1.89 2.39 25.38; 2.83 5.15 25.39; 0.22 4.29 24.07; 4.50 1.53 24.02; 1.18 2.78 23.65; 3.56 -0.02 23.67; 2.00 0.96 22.86; 2.70 3.72 22.84; 0.29 2.67 21.73; 4.43 -0.13 21.73; 1.16 0.85 21.00; 3.62 3.62 20.84; 2.08 4.84 20.53; 2.63 2.09 20.53; 4.23 3.95 19.09; 0.32 1.21 19.29; 2.58 0.32 17.67; 2.06 3.02 17.81; 3.46 4.20 17.27; 1.04 1.44 17.60; 4.57 2.58 16.69; 0.15 5.37 16.73; 1.60 5.33 6.00; 4.84 5.33 8.13; 0.80 1.19 10.31; 1.62 5.34 12.50; 0.05 5.34 14.67; 1.60 2.57 6.00; 4.84 2.58 8.13; 0.81 3.95 10.32; 1.61 2.57 12.51; 0.01 2.58 14.65; 4.02 1.20 6.00; 2.42 1.20 8.13; 3.23 2.57 10.30; 4.05 1.20 12.50; 2.42 1.21 14.62; 4.02 3.95 6.00; 2.42 3.95 8.13; 3.23 5.33 10.30; 4.04 3.96 12.51; 2.47 3.96 14.66"}, "run_times": ["structure search with the learned potential PET-MAD and D3 (76 atoms): 209 s on 16 vCPUs (AMD EPYC).", "r²SCAN+rVV10 relaxation of the stack in our DFT code (76 atoms): 872 s on 16 vCPUs (AMD EPYC).", "r²SCAN+rVV10 gating of the stack with frozen ions in our DFT code (76 atoms): 570 s on 16 vCPUs (AMD EPYC).", "r²SCAN+rVV10 gating of the stack with relaxed ions in our DFT code (76 atoms): 2,213 s on 32 vCPUs (AMD EPYC).", "r²SCAN+rVV10 dielectric response of the bulk crystal in our DFT code (14 atoms): 169 s on 16 vCPUs (AMD EPYC)."]}